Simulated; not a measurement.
{"formula": "KCaPrCl6", "space_group": "P-31c", "property": "refractive index and optical absorption", "method": {"name": "r²SCAN+rVV10 by independent particles, moved to HSE06's gap, without excitons, local fields, phonons or spin–orbit coupling", "program": "our DFT code", "known_error": "We have no test with 4f electrons held in the core, and in our tests on 54 other crystals with direct gaps over 1.2 eV, it missed the refractive index measured below the gap by 3% on average."}, "notes": ["The 4f electrons of Pr are held in the core, so every transition from or to them is missing, and the real crystal can absorb light below these onsets.", "The onsets rest on HSE06's gap, which is too narrow in such halides, and leave out excitons, which lower a real edge and so take back part of that error. In our tests on five, that gap lay from 1.5 eV under the measured edge of absorption to 0.3 above it.", "Coordinates of k are in the reciprocal axes of the conventional cell.", "The remaining notes are on the crystal's structure and ground state.", "Pr is calculated as trivalent, with its 4f electrons held in the core, so their moment and levels are left out. Its PAW file is pslibrary's, regenerated with an added f projector that was set by agreement with VASP.", "The gap in r²SCAN+rVV10 is usually too narrow, but the 4f levels that are left out, above all Pr's and Tb's, can really lie inside a wide gap, and make the real one narrower still."], "values": {"refractive_index_at_long_wavelengths": 1.65, "electronic_permittivity": 2.71, "refractive_index_at_589_nm": 1.67, "refractive_index_at_589_nm_by_polarisation": {"across c": 1.68, "along c": 1.65}, "birefringence_at_long_wavelengths": 0.024, "birefringence_at_589_nm": 0.026, "abbe_number": 41, "onset_of_direct_absorption_at_1_per_μm_eV": 6.47, "onset_above_band_gap_eV": 0.11, "onset_of_direct_absorption_at_10_per_μm_eV": 6.57, "direct_absorption_at_589_nm_per_μm": 0, "efficiency_of_an_ideal_solar_cell_0.5_μm_thick_by_direct_absorption_percent": 0.0}, "structure": {"cell": {"a": 7.191, "c": 12.736}, "sites": [["K", "2b", 0, 0, 0], ["Ca", "2c", "1/3", "2/3", 0.25], ["Pr", "2d", "2/3", "1/3", 0.25], ["Cl", "12i", 0.0043, 0.3673, 0.1307]], "relaxed_in": "r²SCAN+rVV10", "starting_structure": "a calculated one from the Alexandria database"}, "ground_state": {"method": "r²SCAN+rVV10", "program": "our DFT code", "energy_above_hull_meV_per_atom": 68, "magnetic_order_without_4f_moments": "none"}, "notes_on_the_results": {"notes": ["Every transition is moved up by 0.90 eV, which makes the least direct gap 6.44 eV, as in HSE06. The band gap in HSE06 is 6.36 eV, and without phonons nothing is absorbed between the two.", "The transition across r²SCAN+rVV10's least direct gap, at a point near k = (0.44, 0, 0), is weak: its Kane energy 2|p|²/m is 0.03 eV, as a mean over polarisations (0.00 across c and 0.07 along c). The first transition at that point whose mean Kane energy is 1 eV or more lies 0.50 eV higher.", "The polarisations' onsets lie close together: their spread, from where one reaches 1 per μm to where all do, is 0.04 eV.", "Up to 13 eV, the mean ε₂, smoothed by 0.1 eV, has peaks of 3.6 at 7.0 eV, 5.0 at 9.1 eV and 3.7 at 9.9 eV."]}, "run_times": {"this_property": ["Our DFT code, HSE06 single point with band energies (18 atoms, 12 k-points, bands at 4 k-points): 1.8 min on 16 vCPUs (Intel Xeon).", "Our DFT code, r²SCAN+rVV10 single point with independent-particle optics (18 atoms, 48 k-points, 199 bands, k·p interpolation between the k-points): 2.5 min on 4 vCPUs (Intel Xeon).", "Our DFT code, r²SCAN+rVV10 single point with independent-particle optics (18 atoms, 48 k-points, 1 k-point for the optics, 81 empty bands): 67 s on 4 vCPUs (Intel Xeon).", "Together these used 43 vCPU-minutes."]}}